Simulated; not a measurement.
{"material": "monolayer HfSe₂ on Al(100)", "family": "contacts to monolayer semiconductors", "design": {"channel": "HfSe2", "contact": "Al", "face": "(100)"}, "system": "monolayer HfSe₂ on Al(100)", "channel": "HfSe₂", "contact": "Al", "contact_structure": "fcc", "contact_face": "(100)", "method": "One unstrained sheet on a slab of the contact, relaxed in r²SCAN+rVV10 by our DFT code, with 0.1 eV of Gaussian smearing, from a structure that the learned potential PET-MAD had chosen and relaxed. The free sheet's HSE06 band edges, with spin–orbit shifts from r²SCAN in VASP, are placed by the electrostatic potential at the sheet's innermost atoms. The values are the cells' weighted mean.", "check_against_measurements": {"summary": "Against published spectra of 18 monolayers on clean conductors (such as those of Bruix et al.), hole barriers were 0.20 eV off (root mean square, and 0.64 at worst), and the change from one channel to another 0.13 eV off, while three monolayer transistors' electron barriers (Xing et al. and Liu et al.) were 0.16 to 0.63 eV under the calculated ones. The change from one contact to another is much less sure: in those spectra it was 0.23 eV off, no better than predicting no change (0.20), and in devices, mostly of thicker flakes that were calculated as one sheet, it was 0.34 eV off against 0.42, a gain that rests on one laboratory's series, with only 5 of 14 large calculated changes measured at half their size or more. One more measured contact gave no result, as its relaxation didn't settle. A later comparison, with one spectrum each of MoSSe, WSSe, PtTe₂, phosphorene, arsenene and PbI₂ (such as that of Sakano et al.), was worse: their hole barriers were 0.38 eV off (0.73 for phosphorene), and a change of channel 0.41 eV, against 0.73 for predicting none. Beyond those, only the dichalcogenides of Mo and W, PtSe₂, InSe and GaSe were compared. The other properties, the metallic compounds and most of the other contacts weren't.", "properties": {"electron barrier": {"bar": "missed, with an error of 0.23 eV in a change of contact in spectra, against 0.20 for predicting no change, though it met the bar in devices and, over all the spectra, for a change of channel", "least_change_taken_as_resolved": "0.45 eV"}, "hole barrier": {"bar": "missed, with an error of 0.23 eV in a change of contact in spectra, against 0.20 for predicting no change, though it met the bar in devices and, over all the spectra, for a change of channel", "least_change_taken_as_resolved": "0.45 eV"}}, "failed": {"a barrier's change between two contacts, against spectra": "an error in a change of 0.23 eV, against a bar of 0.40 and 0.20 for predicting no change, though it beat that against devices"}}, "limits": "This is an ideal, clean and static contact to an undoped sheet, unlike a metal that is evaporated straight onto one. The free sheet's edges are moved rigidly, which leaves out the contact's screening of the gap and the mixing of their states. Barriers read from transistors can be far lower. Only pure Fe, Co and Ni have spin, and no charge density wave is looked for, though a contact's free top layer can relax into one. The sheet can shift one thin slab's work function by up to about 0.3 eV.", "definitions": "The electron barrier is the sheet's conduction edge less the Fermi level, and the hole barrier the Fermi level less its valence edge. The spacing is between the two facing planes of atoms. The work of separation parts the two without letting either relax.", "free_sheet": {"structure": "1T", "lattice_A": [3.754, 3.754], "ionisation_energy_eV": 5.908, "electron_affinity_eV": 4.772}, "values": {"electron_barrier_eV": 0.272, "hole_barrier_eV": 0.864, "work_function_of_slab_underside_eV": 4.448, "vacuum_level_change_on_adding_sheet_eV": 0.528, "rigid_work_of_separation_J_per_m2": 0.376, "spacing_between_outer_planes_A": 3.068}, "cells": [{"contact_thickness": "5 planes", "contact_strains": [0.0311, -0.0078], "area_A2": 122.08, "weight": 0.5, "values": {"electron_barrier_eV": 0.285, "hole_barrier_eV": 0.851, "work_function_of_slab_underside_eV": 4.477, "vacuum_level_change_on_adding_sheet_eV": 0.515, "rigid_work_of_separation_J_per_m2": 0.367, "spacing_between_outer_planes_A": 3.083}, "largest_force_eV_per_A": 0.014, "structure_from_learned_potential": {"cell_A": [[-0.0, 6.503, 0.0], [-18.772, 0.0, 0.0], [0.0, 0.0, 28.025]], "symbols": ["Hf", "Se", "Se", "Hf", "Se", "Se", "Hf", "Se", "Se", "Hf", "Se", "Se", "Hf", "Se", "Se", "Hf", "Se", "Se", "Hf", "Se", "Se", "Hf", "Se", "Se", "Hf", "Se", "Se", "Hf", "Se", "Se", "Al", "Al", "Al", "Al", "Al", "Al", "Al", "Al", "Al", "Al", "Al", "Al", "Al", "Al", "Al", "Al", "Al", "Al", "Al", "Al", "Al", "Al", "Al", "Al", "Al", "Al", "Al", "Al", "Al", "Al", "Al", "Al", "Al", "Al", "Al", "Al", "Al", "Al", "Al", "Al", "Al", "Al", "Al", "Al", "Al", "Al", "Al", "Al", "Al", "Al", "Al", "Al", "Al", "Al", "Al", "Al", "Al", "Al", "Al", "Al", "Al", "Al", "Al", "Al", "Al", "Al", "Al", "Al", "Al", "Al", "Al", "Al", "Al", "Al", "Al"], "positions_A": [[-20.058, 4.169, 19.484], [-20.072, 6.333, 21.025], [-18.2, 5.235, 17.859], [-21.945, 7.424, 19.472], [-21.945, 9.585, 21.017], [-20.061, 8.511, 17.871], [-16.34, 4.145, 19.47], [-16.33, 6.306, 21.024], [-14.457, 5.23, 17.882], [-18.198, 7.396, 19.474], [-18.194, 9.562, 21.024], [-16.319, 8.464, 17.871], [-12.568, 4.138, 19.486], [-12.558, 6.316, 21.019], [-10.7, 5.209, 17.873], [-14.45, 7.4, 19.494], [-14.457, 9.572, 21.024], [-12.596, 8.481, 17.88], [-8.804, 4.154, 19.463], [-8.808, 6.328, 21.001], [-6.922, 5.256, 17.866], [-10.693, 7.394, 19.453], [-10.679, 9.559, 21.008], [-8.802, 8.488, 17.852], [-5.047, 4.159, 19.461], [-5.044, 6.326, 21.011], [-3.147, 5.247, 17.87], [-6.919, 7.413, 19.467], [-6.922, 9.584, 21.009], [-5.032, 8.493, 17.864], [-2.523, 5.205, 15.122], [-1.254, 2.584, 15.122], [0.001, -0.012, 15.028], [-5.035, 3.885, 15.01], [-3.788, 1.296, 15.029], [-8.758, 5.205, 15.024], [-7.497, 2.594, 15.045], [-6.263, -0.02, 15.062], [-11.24, 3.914, 15.054], [-10.016, 1.306, 15.07], [-14.987, 5.204, 15.135], [-13.723, 2.603, 15.038], [-12.479, 0.007, 14.996], [-17.513, 3.909, 15.017], [-16.253, 1.322, 15.112], [-1.877, 0.65, 13.053], [-0.626, 4.552, 13.053], [-18.147, 1.951, 13.053], [-4.38, 5.853, 13.053], [-3.129, 3.252, 13.053], [-8.135, 0.65, 13.053], [-6.883, 4.552, 13.053], [-5.632, 1.951, 13.053], [-10.638, 5.853, 13.053], [-9.386, 3.252, 13.053], [-14.392, 0.65, 13.053], [-13.141, 4.552, 13.053], [-11.889, 1.951, 13.053], [-16.895, 5.853, 13.053], [-15.644, 3.252, 13.053], [-1.252, 2.601, 11.04], [0.0, 0.0, 11.04], [-17.521, 3.902, 11.04], [-3.754, 1.301, 11.04], [-2.503, 5.202, 11.04], [-7.509, 2.601, 11.04], [-6.257, 0.0, 11.04], [-5.006, 3.902, 11.04], [-10.012, 1.301, 11.04], [-8.76, 5.202, 11.04], [-13.766, 2.601, 11.04], [-12.515, 0.0, 11.04], [-11.263, 3.902, 11.04], [-16.269, 1.301, 11.04], [-15.018, 5.202, 11.04], [-0.626, 4.552, 9.016], [-18.147, 1.951, 9.016], [-16.895, 5.853, 9.016], [-3.129, 3.252, 9.016], [-1.877, 0.65, 9.016], [-6.883, 4.552, 9.016], [-5.632, 1.951, 9.016], [-4.38, 5.853, 9.016], [-9.386, 3.252, 9.016], [-8.135, 0.65, 9.016], [-13.141, 4.552, 9.016], [-11.889, 1.951, 9.016], [-10.638, 5.853, 9.016], [-15.644, 3.252, 9.016], [-14.392, 0.65, 9.016], [0.0, 0.0, 7.0], [-17.521, 3.902, 7.0], [-16.269, 1.301, 7.0], [-2.503, 5.202, 7.0], [-1.252, 2.601, 7.0], [-6.257, 0.0, 7.0], [-5.006, 3.902, 7.0], [-3.754, 1.301, 7.0], [-8.76, 5.202, 7.0], [-7.509, 2.601, 7.0], [-12.515, 0.0, 7.0], [-11.263, 3.902, 7.0], [-10.012, 1.301, 7.0], [-15.018, 5.202, 7.0], [-13.766, 2.601, 7.0]]}, "structure_after_dft": {"cell_A": [[-0.0, 6.503, 0.0], [-18.772, 0.0, 0.0], [0.0, 0.0, 28.025]], "symbols": ["Hf", "Se", "Se", "Hf", "Se", "Se", "Hf", "Se", "Se", "Hf", "Se", "Se", "Hf", "Se", "Se", "Hf", "Se", "Se", "Hf", "Se", "Se", "Hf", "Se", "Se", "Hf", "Se", "Se", "Hf", "Se", "Se", "Al", "Al", "Al", "Al", "Al", "Al", "Al", "Al", "Al", "Al", "Al", "Al", "Al", "Al", "Al", "Al", "Al", "Al", "Al", "Al", "Al", "Al", "Al", "Al", "Al", "Al", "Al", "Al", "Al", "Al", "Al", "Al", "Al", "Al", "Al", "Al", "Al", "Al", "Al", "Al", "Al", "Al", "Al", "Al", "Al", "Al", "Al", "Al", "Al", "Al", "Al", "Al", "Al", "Al", "Al", "Al", "Al", "Al", "Al", "Al", "Al", "Al", "Al", "Al", "Al", "Al", "Al", "Al", "Al", "Al", "Al", "Al", "Al", "Al", "Al"], "positions_A": [[-20.065, 4.162, 19.648], [-20.063, 6.326, 21.189], [-18.2, 5.232, 18.05], [-21.946, 7.418, 19.655], [-21.934, 9.576, 21.204], [-20.075, 8.501, 18.05], [-16.325, 4.147, 19.632], [-16.328, 6.308, 21.184], [-14.441, 5.229, 18.055], [-18.193, 7.4, 19.631], [-18.19, 9.562, 21.18], [-16.313, 8.47, 18.042], [-12.571, 4.144, 19.666], [-12.584, 6.312, 21.215], [-10.682, 5.23, 18.113], [-14.447, 7.398, 19.65], [-14.461, 9.565, 21.194], [-12.563, 8.481, 18.091], [-8.816, 4.158, 19.704], [-8.815, 6.326, 21.247], [-6.941, 5.246, 18.12], [-10.697, 7.402, 19.69], [-10.703, 9.57, 21.236], [-8.808, 8.491, 18.121], [-5.052, 4.161, 19.675], [-5.032, 6.324, 21.221], [-3.173, 5.241, 18.068], [-6.932, 7.41, 19.7], [-6.919, 9.581, 21.239], [-5.064, 8.491, 18.103], [-2.515, 5.206, 15.054], [-1.252, 2.59, 15.062], [-0.005, -0.01, 14.973], [-5.023, 3.896, 14.962], [-3.771, 1.303, 14.97], [-8.759, 5.206, 14.974], [-7.502, 2.606, 14.99], [-6.257, -0.002, 14.99], [-11.256, 3.903, 14.987], [-10.013, 1.301, 14.99], [-15.008, 5.203, 15.062], [-13.752, 2.599, 14.979], [-12.495, 0.004, 14.963], [-17.524, 3.904, 14.967], [-16.272, 1.31, 15.05], [-1.877, 0.65, 12.973], [-0.626, 4.552, 12.973], [-18.147, 1.951, 12.973], [-4.38, 5.853, 12.973], [-3.129, 3.252, 12.973], [-8.135, 0.65, 12.973], [-6.883, 4.552, 12.973], [-5.632, 1.951, 12.973], [-10.638, 5.853, 12.973], [-9.386, 3.252, 12.973], [-14.392, 0.65, 12.973], [-13.141, 4.552, 12.973], [-11.889, 1.951, 12.973], [-16.895, 5.853, 12.973], [-15.644, 3.252, 12.973], [-1.252, 2.601, 10.951], [0.0, 0.0, 10.951], [-17.521, 3.902, 10.951], [-3.754, 1.301, 10.951], [-2.503, 5.202, 10.951], [-7.509, 2.601, 10.951], [-6.257, 0.0, 10.951], [-5.006, 3.902, 10.951], [-10.012, 1.301, 10.951], [-8.76, 5.202, 10.951], [-13.766, 2.601, 10.951], [-12.515, 0.0, 10.951], [-11.263, 3.902, 10.951], [-16.269, 1.301, 10.951], [-15.018, 5.202, 10.951], [-0.626, 4.552, 8.932], [-18.147, 1.951, 8.932], [-16.895, 5.853, 8.932], [-3.129, 3.252, 8.932], [-1.877, 0.65, 8.932], [-6.883, 4.552, 8.932], [-5.632, 1.951, 8.932], [-4.38, 5.853, 8.932], [-9.386, 3.252, 8.932], [-8.135, 0.65, 8.932], [-13.141, 4.552, 8.932], [-11.889, 1.951, 8.932], [-10.638, 5.853, 8.932], [-15.644, 3.252, 8.932], [-14.392, 0.65, 8.932], [0.0, 0.0, 6.909], [-17.521, 3.902, 6.909], [-16.269, 1.301, 6.909], [-2.503, 5.202, 6.909], [-1.252, 2.601, 6.909], [-6.257, 0.0, 6.909], [-5.006, 3.902, 6.909], [-3.754, 1.301, 6.909], [-8.76, 5.202, 6.909], [-7.509, 2.601, 6.909], [-12.515, 0.0, 6.909], [-11.263, 3.902, 6.909], [-10.012, 1.301, 6.909], [-15.018, 5.202, 6.909], [-13.766, 2.601, 6.909]]}}, {"contact_thickness": "6 planes", "contact_strains": [0.0311, -0.0078], "area_A2": 122.08, "weight": 0.5, "values": {"electron_barrier_eV": 0.259, "hole_barrier_eV": 0.877, "work_function_of_slab_underside_eV": 4.419, "vacuum_level_change_on_adding_sheet_eV": 0.541, "rigid_work_of_separation_J_per_m2": 0.386, "spacing_between_outer_planes_A": 3.052}, "largest_force_eV_per_A": 0.012, "structure_from_learned_potential": {"cell_A": [[-0.0, 6.503, 0.0], [-18.772, 0.0, 0.0], [0.0, 0.0, 30.018]], "symbols": ["Hf", "Se", "Se", "Hf", "Se", "Se", "Hf", "Se", "Se", "Hf", "Se", "Se", "Hf", "Se", "Se", "Hf", "Se", "Se", "Hf", "Se", "Se", "Hf", "Se", "Se", "Hf", "Se", "Se", "Hf", "Se", "Se", "Al", "Al", "Al", "Al", "Al", "Al", "Al", "Al", "Al", "Al", "Al", "Al", "Al", "Al", "Al", "Al", "Al", "Al", "Al", "Al", "Al", "Al", "Al", "Al", "Al", "Al", "Al", "Al", "Al", "Al", "Al", "Al", "Al", "Al", "Al", "Al", "Al", "Al", "Al", "Al", "Al", "Al", "Al", "Al", "Al", "Al", "Al", "Al", "Al", "Al", "Al", "Al", "Al", "Al", "Al", "Al", "Al", "Al", "Al", "Al", "Al", "Al", "Al", "Al", "Al", "Al", "Al", "Al", "Al", "Al", "Al", "Al", "Al", "Al", "Al", "Al", "Al", "Al", "Al", "Al", "Al", "Al", "Al", "Al", "Al", "Al", "Al", "Al", "Al", "Al"], "positions_A": [[-20.053, 4.173, 21.476], [-20.068, 6.337, 23.018], [-18.195, 5.238, 19.853], [-21.94, 7.429, 21.464], [-21.94, 9.59, 23.009], [-20.056, 8.515, 19.864], [-16.337, 4.147, 21.463], [-16.326, 6.308, 23.017], [-14.454, 5.232, 19.876], [-18.193, 7.399, 21.466], [-18.19, 9.565, 23.017], [-16.315, 8.466, 19.865], [-12.565, 4.14, 21.478], [-12.555, 6.318, 23.012], [-10.695, 5.213, 19.87], [-14.447, 7.401, 21.486], [-14.454, 9.574, 23.018], [-12.591, 8.483, 19.876], [-8.8, 4.158, 21.457], [-8.804, 6.331, 22.996], [-6.918, 5.259, 19.862], [-10.689, 7.396, 21.448], [-10.675, 9.563, 23.003], [-8.798, 8.491, 19.85], [-5.041, 4.164, 21.453], [-5.038, 6.331, 23.004], [-3.143, 5.252, 19.864], [-6.914, 7.417, 21.461], [-6.917, 9.588, 23.003], [-5.029, 8.498, 19.859], [-2.52, 5.206, 17.104], [-1.252, 2.591, 17.103], [0.002, -0.007, 17.003], [-5.031, 3.889, 16.984], [-3.782, 1.298, 17.003], [-8.756, 5.21, 17.0], [-7.494, 2.599, 17.019], [-6.26, -0.014, 17.037], [-11.238, 3.915, 17.029], [-10.015, 1.309, 17.043], [-14.986, 5.211, 17.117], [-13.725, 2.61, 17.011], [-12.48, 0.01, 16.971], [-17.511, 3.912, 16.991], [-16.25, 1.323, 17.091], [-1.877, 0.65, 15.03], [-0.626, 4.552, 15.03], [-18.147, 1.951, 15.03], [-4.38, 5.853, 15.03], [-3.129, 3.252, 15.03], [-8.135, 0.65, 15.03], [-6.883, 4.552, 15.03], [-5.632, 1.951, 15.03], [-10.638, 5.853, 15.03], [-9.386, 3.252, 15.03], [-14.392, 0.65, 15.03], [-13.141, 4.552, 15.03], [-11.889, 1.951, 15.03], [-16.895, 5.853, 15.03], [-15.644, 3.252, 15.03], [-1.252, 2.601, 13.036], [0.0, 0.0, 13.036], [-17.521, 3.902, 13.036], [-3.754, 1.301, 13.036], [-2.503, 5.202, 13.036], [-7.509, 2.601, 13.036], [-6.257, 0.0, 13.036], [-5.006, 3.902, 13.036], [-10.012, 1.301, 13.036], [-8.76, 5.202, 13.036], [-13.766, 2.601, 13.036], [-12.515, 0.0, 13.036], [-11.263, 3.902, 13.036], [-16.269, 1.301, 13.036], [-15.018, 5.202, 13.036], [-0.626, 4.552, 11.016], [-18.147, 1.951, 11.016], [-16.895, 5.853, 11.016], [-3.129, 3.252, 11.016], [-1.877, 0.65, 11.016], [-6.883, 4.552, 11.016], [-5.632, 1.951, 11.016], [-4.38, 5.853, 11.016], [-9.386, 3.252, 11.016], [-8.135, 0.65, 11.016], [-13.141, 4.552, 11.016], [-11.889, 1.951, 11.016], [-10.638, 5.853, 11.016], [-15.644, 3.252, 11.016], [-14.392, 0.65, 11.016], [0.0, 0.0, 9.014], [-17.521, 3.902, 9.014], [-16.269, 1.301, 9.014], [-2.503, 5.202, 9.014], [-1.252, 2.601, 9.014], [-6.257, 0.0, 9.014], [-5.006, 3.902, 9.014], [-3.754, 1.301, 9.014], [-8.76, 5.202, 9.014], [-7.509, 2.601, 9.014], [-12.515, 0.0, 9.014], [-11.263, 3.902, 9.014], [-10.012, 1.301, 9.014], [-15.018, 5.202, 9.014], [-13.766, 2.601, 9.014], [-18.147, 1.951, 7.0], [-16.895, 5.853, 7.0], [-15.644, 3.252, 7.0], [-1.877, 0.65, 7.0], [-0.626, 4.552, 7.0], [-5.632, 1.951, 7.0], [-4.38, 5.853, 7.0], [-3.129, 3.252, 7.0], [-8.135, 0.65, 7.0], [-6.883, 4.552, 7.0], [-11.889, 1.951, 7.0], [-10.638, 5.853, 7.0], [-9.386, 3.252, 7.0], [-14.392, 0.65, 7.0], [-13.141, 4.552, 7.0]]}, "structure_after_dft": {"cell_A": [[-0.0, 6.503, 0.0], [-18.772, 0.0, 0.0], [0.0, 0.0, 30.018]], "symbols": ["Hf", "Se", "Se", "Hf", "Se", "Se", "Hf", "Se", "Se", "Hf", "Se", "Se", "Hf", "Se", "Se", "Hf", "Se", "Se", "Hf", "Se", "Se", "Hf", "Se", "Se", "Hf", "Se", "Se", "Hf", "Se", "Se", "Al", "Al", "Al", "Al", "Al", "Al", "Al", "Al", "Al", "Al", "Al", "Al", "Al", "Al", "Al", "Al", "Al", "Al", "Al", "Al", "Al", "Al", "Al", "Al", "Al", "Al", "Al", "Al", "Al", "Al", "Al", "Al", "Al", "Al", "Al", "Al", "Al", "Al", "Al", "Al", "Al", "Al", "Al", "Al", "Al", "Al", "Al", "Al", "Al", "Al", "Al", "Al", "Al", "Al", "Al", "Al", "Al", "Al", "Al", "Al", "Al", "Al", "Al", "Al", "Al", "Al", "Al", "Al", "Al", "Al", "Al", "Al", "Al", "Al", "Al", "Al", "Al", "Al", "Al", "Al", "Al", "Al", "Al", "Al", "Al", "Al", "Al", "Al", "Al", "Al"], "positions_A": [[-20.062, 4.167, 21.598], [-20.061, 6.331, 23.138], [-18.197, 5.236, 19.998], [-21.943, 7.422, 21.602], [-21.934, 9.58, 23.15], [-20.07, 8.505, 19.998], [-16.322, 4.152, 21.582], [-16.324, 6.313, 23.133], [-14.439, 5.233, 20.001], [-18.19, 7.405, 21.583], [-18.187, 9.568, 23.131], [-16.311, 8.473, 19.991], [-12.564, 4.148, 21.61], [-12.575, 6.318, 23.155], [-10.68, 5.23, 20.047], [-14.442, 7.403, 21.598], [-14.455, 9.57, 23.139], [-12.562, 8.485, 20.031], [-8.809, 4.159, 21.638], [-8.811, 6.329, 23.18], [-6.934, 5.249, 20.053], [-10.689, 7.404, 21.625], [-10.696, 9.573, 23.172], [-8.803, 8.493, 20.052], [-5.048, 4.163, 21.616], [-5.032, 6.328, 23.162], [-3.167, 5.244, 20.012], [-6.926, 7.412, 21.637], [-6.917, 9.585, 23.175], [-5.057, 8.493, 20.04], [-2.517, 5.202, 17.029], [-1.255, 2.591, 17.034], [-0.004, -0.008, 16.943], [-5.019, 3.898, 16.931], [-3.77, 1.303, 16.942], [-8.76, 5.208, 16.946], [-7.505, 2.606, 16.962], [-6.258, -0.001, 16.962], [-11.254, 3.902, 16.959], [-10.011, 1.301, 16.964], [-15.011, 5.203, 17.037], [-13.755, 2.601, 16.95], [-12.498, 0.003, 16.93], [-17.522, 3.903, 16.936], [-16.272, 1.305, 17.023], [-1.877, 0.65, 14.956], [-0.626, 4.552, 14.956], [-18.147, 1.951, 14.956], [-4.38, 5.853, 14.956], [-3.129, 3.252, 14.956], [-8.135, 0.65, 14.956], [-6.883, 4.552, 14.956], [-5.632, 1.951, 14.956], [-10.638, 5.853, 14.956], [-9.386, 3.252, 14.956], [-14.392, 0.65, 14.956], [-13.141, 4.552, 14.956], [-11.889, 1.951, 14.956], [-16.895, 5.853, 14.956], [-15.644, 3.252, 14.956], [-1.252, 2.601, 12.965], [0.0, 0.0, 12.965], [-17.521, 3.902, 12.965], [-3.754, 1.301, 12.965], [-2.503, 5.202, 12.965], [-7.509, 2.601, 12.965], [-6.257, 0.0, 12.965], [-5.006, 3.902, 12.965], [-10.012, 1.301, 12.965], [-8.76, 5.202, 12.965], [-13.766, 2.601, 12.965], [-12.515, 0.0, 12.965], [-11.263, 3.902, 12.965], [-16.269, 1.301, 12.965], [-15.018, 5.202, 12.965], [-0.626, 4.552, 10.974], [-18.147, 1.951, 10.974], [-16.895, 5.853, 10.974], [-3.129, 3.252, 10.974], [-1.877, 0.65, 10.974], [-6.883, 4.552, 10.974], [-5.632, 1.951, 10.974], [-4.38, 5.853, 10.974], [-9.386, 3.252, 10.974], [-8.135, 0.65, 10.974], [-13.141, 4.552, 10.974], [-11.889, 1.951, 10.974], [-10.638, 5.853, 10.974], [-15.644, 3.252, 10.974], [-14.392, 0.65, 10.974], [0.0, 0.0, 8.987], [-17.521, 3.902, 8.987], [-16.269, 1.301, 8.987], [-2.503, 5.202, 8.987], [-1.252, 2.601, 8.987], [-6.257, 0.0, 8.987], [-5.006, 3.902, 8.987], [-3.754, 1.301, 8.987], [-8.76, 5.202, 8.987], [-7.509, 2.601, 8.987], [-12.515, 0.0, 8.987], [-11.263, 3.902, 8.987], [-10.012, 1.301, 8.987], [-15.018, 5.202, 8.987], [-13.766, 2.601, 8.987], [-18.147, 1.951, 6.977], [-16.895, 5.853, 6.977], [-15.644, 3.252, 6.977], [-1.877, 0.65, 6.977], [-0.626, 4.552, 6.977], [-5.632, 1.951, 6.977], [-4.38, 5.853, 6.977], [-3.129, 3.252, 6.977], [-8.135, 0.65, 6.977], [-6.883, 4.552, 6.977], [-11.889, 1.951, 6.977], [-10.638, 5.853, 6.977], [-9.386, 3.252, 6.977], [-14.392, 0.65, 6.977], [-13.141, 4.552, 6.977]]}}], "run_times": ["starting structure from the learned potential PET-MAD, 2 runs (105 to 120 atoms): 28 to 43 s each on 16 vCPUs (AMD EPYC, Intel Xeon).", "r²SCAN+rVV10 relaxation in our DFT code, 2 runs (105 to 120 atoms): 381 to 462 s each on 60 vCPUs (Intel Xeon).", "r²SCAN+rVV10 single point in our DFT code, 2 runs (105 to 120 atoms): 125 to 292 s each on 60 vCPUs (AMD EPYC, Intel Xeon).", "r²SCAN+rVV10 single points on the whole and its two parts in our DFT code, 2 runs (105 to 120 atoms): 154 to 206 s each on 60 vCPUs (AMD EPYC)."]}